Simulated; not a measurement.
{"formula": "BP", "space_group": "F-43m", "property": "piezoelectric response", "method": {"name": "r²SCAN, from the Berry phases and stresses of strained cells, the Born charges and the vibrations at Γ, at 0 K", "program": "dft", "known_error": "In our tests of r²SCAN on three crystals like wurtzite, d₃₃ was 2 to 20% from the measured one, and a soft crystal's coefficients, or those whose electrons' and atoms' parts largely cancel, can be much further off."}, "notes": ["The coefficients are the independent ones of one domain, in Voigt's notation, with x along a and y in the plane of a and b. e is for a held strain, and d for a free crystal.", "The remaining notes are on the crystal's structure and ground state.", "The gap in r²SCAN is typically 20 to 30% too narrow, by our tests."], "values": {"largest_longitudinal_e_C_per_m2": 0.15, "largest_longitudinal_d_pC_per_N": 0.4, "largest_shear_d_pC_per_N": 0.7, "size_of_hydrostatic_d_pC_per_N": 0.0, "largest_longitudinal_g_mV_m_per_N": 4.9, "largest_thickness_coupling_k2_percent": 0.1, "largest_shear_thickness_coupling_k2_percent": 0.1, "largest_clamped_film_e31f_C_per_m2": 0.13, "largest_harvesting_figure_GPa": 0.2, "e_C_per_m2": {"e14": -0.13}, "d_pC_per_N": {"d14": -0.7}, "elastic_constants_GPa": {"C11": 361, "C12": 74.0, "C44": 197}}, "measured": ["Measured: C11 354 GPa (single crystal, picosecond interferometry at room temperature).", "Measured: C11 315 GPa (cubic, single crystal, 298 K).", "Measured: C12 83 GPa (single crystal, picosecond interferometry at room temperature).", "Measured: C12 100 GPa (293 K).", "Measured: C12 100 GPa (zincblende, 298 K, Brillouin scattering).", "Measured: C44 160 GPa (zincblende, 298 K, Brillouin scattering).", "Measured: C44 160 GPa (293 K)."], "structure": {"cell": {"a": 4.537}, "sites": [["B", "4a", 0, 0, 0], ["P", "4c", 0.25, 0.25, 0.25]], "relaxed_in": "r²SCAN", "starting_structure": "a measured one from the Crystallography Open Database"}, "ground_state": {"method": "r²SCAN", "program": "dft", "energy_above_hull_meV_per_atom": 0, "magnetic_order": "none"}, "notes_on_the_results": {"notes": ["The longitudinal e is largest in size along [111], at −0.15 C/m². Of that, −0.02 comes from the electrons with the atoms held, and −0.13 from the atoms' shifts, which follow the vibration at 819 cm⁻¹ (74% B and 26% P, by kinetic energy).", "A plate's most nearly longitudinal thickness vibration has a coupling k² of up to 0.1%, with the plate's normal along [111]. Along it, the static permittivity with the cell held is 8.8, and the stiffness against stretching is 433 GPa. A shear thickness vibration's k² is up to 0.1%, with the normal along [110].", "In a film that its substrate holds in the plane, the transverse coefficient e₃₁,f, which is the charge on its faces for a stretch in the plane, is up to 0.13 C/m² in size, with the film's normal along [001]. The harvesting figure e₃₁,f²/ε is up to 0.2 GPa, with the normal along [001], where the film's relative permittivity is 8.8.", "In size, the largest longitudinal d is 0.4 pC/N, along [111]. The largest voltage coefficient g of a plate with electrodes on its faces, which is d over the free crystal's permittivity, both along its normal, is 4.9 mV m/N, along [111]. The largest shear coefficient of any cut is 0.7 pC/N in size, with the field along [001], and the shear in the plane normal to the field. The crystal isn't polar, so an equal pressure on all sides gives no polarisation."]}, "run_times": {"this_property": ["r²SCAN DFPT Γ-point phonons, permittivity and Born charges with their ground state (2 atoms, 7×7×7 k-mesh, 8×8×8 k-mesh for the field's response in a reduced basis): 10 s on 4 vCPUs (Intel Xeon).", "r²SCAN single point with Berry-phase polarisation, 3 runs (2 atoms, 8×8×8 k-mesh): 3 s each on 4 vCPUs, summing to 9 s.", "Together these used 76 vCPU-seconds."]}}